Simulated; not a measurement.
{"formula": "La2Pd3Au", "space_group": "Fmmm", "property": "plasma frequency and Fermi velocity", "method": {"name": "r²SCAN", "program": "The DFT code and BoltzTraP2 26.3.1", "known_error": "In our tests on 28 metals, its plasma frequencies missed the measured ones by 13% in the median and were mostly too high, most of all in the magnets Fe and FeSn, at 1.7 and 2.6 times the measured."}, "notes": ["BoltzTraP2 interpolated the bands from 2357 irreducible k-points. The sums over the Fermi surface are at 300 K, without spin–orbit coupling. The plasma frequency is Drude's, unscreened. All electrons are taken to have one mean free path λ, which isn't calculated. Correlations that make electrons heavier are left out."], "values": {"plasma_frequency_eV": 3.54, "rms_fermi_velocity_1e5_m_per_s": 4.8, "resistivity_times_mean_free_path_1e-16_ohm_m2": 20.1, "lowest_plasma_frequency_eV": 3.15, "highest_plasma_frequency_eV": 3.83, "resistivity_times_mean_free_path_along_best_axis_1e-16_ohm_m2": 15.9, "resistivity_times_mean_free_path_along_worst_axis_1e-16_ohm_m2": 28.6}, "structure": {"cell": {"a": 7.588, "b": 9.654, "c": 15.129}, "sites": [["La", "8f", 0.25, 0.25, 0.25], ["La", "8g", 0.248, 0, 0], ["Pd", "8i", 0, 0, 0.1535], ["Pd", "16m", 0, 0.2466, 0.4122], ["Au", "8i", 0, 0, 0.3303]], "relaxed_in": "r²SCAN", "starting_structure": "a calculated one from the Alexandria database"}, "ground_state": {"method": "r²SCAN", "program": "dft", "energy_above_hull_meV_per_atom": 63, "magnetic_order": "none"}, "notes_on_the_results": {"notes": ["The plasma frequency is 3.83 eV along b, 3.60 along c and 3.15 along a, with a root mean square of 3.54. On their own k-mesh, these sums have 0.48 states per eV and atom at the Fermi level.", "The resistivity times λ is 15.9 × 10⁻¹⁶ Ω m² along b, 19.5 along c and 28.6 along a, with a harmonic mean of 20.1.", "The remaining notes are on the crystal's structure and ground state.", "Another structure of this formula, one from Alexandria in space group Pnma, lies 13 meV per atom below the crystal."]}, "run_times": {"this_property": ["r²SCAN single point with band energies, 12 runs (12 atoms, 189 k-points): from 8 s (bands at 56 k-points) to 2.8 min (bands at 430 k-points) on 16 vCPUs, summing to 8.7 min.", "BoltzTraP2, band interpolation and Boltzmann transport, 5 runs (12 atoms, 7 bands): from 3 s (56 irreducible k-points) to 37 s (2,357 irreducible k-points) on 4 vCPUs (AMD EPYC), summing to 56 s.", "Together these used 2.4 vCPU-hours."]}}